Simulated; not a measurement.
{"formula": "Hg3SnTe2F6", "space_group": "P-3m1", "property": "band gap", "method": {"name": "HSE06, without phonons or spin–orbit coupling, but for the values that name the coupling", "program": "dft", "known_error": "In our tests on 150 semiconductors to which it gave 1 to 4 eV, HSE06 missed the measured gap by 0.3 eV on average, and was up to about 1 eV too narrow in ionic ones."}, "notes": ["HSE06's band edges were sought on its k-mesh, at points where the ground state's bands lie at or near their edges, and where its own levels pointed to a narrower gap. So a place that symmetry doesn't fix is usually taken from those bands, and is only rough.", "The change that spin–orbit coupling makes to the gap is from HSE06 made self-consistent with it.", "In our tests on 16 gaps under 4 eV, HSE06 with the coupling was 0.2 eV narrower than measured on average, and it can be 1 eV narrower in an ionic crystal.", "Coordinates of k are in the reciprocal axes of the conventional cell."], "caution": "The crystal's structure or ground state is in some doubt; see the notes after the results.", "values": {"band_gap_eV": 3.34, "gap_type": "indirect", "valence_top_at": "K", "conduction_bottom_at": "near k = (0, 0, 0.06)", "least_direct_gap_eV": 3.55, "least_direct_gap_at": "Γ", "band_gap_with_spin_orbit_eV": 3.2, "least_direct_gap_with_spin_orbit_eV": 3.4}, "structure": {"cell": {"a": 7.897, "c": 4.661}, "sites": [["Hg", "3e", 0.5, 0, 0], ["Sn", "1b", 0, 0, 0.5], ["Te", "2d", "1/3", "2/3", 0.2942], ["F", "6i", 0.1201, 0.8799, 0.2648]], "relaxed_in": "r²SCAN+rVV10", "starting_structure": "a calculated one, made by putting other elements into a structure from the Materials Project or the Crystallography Open Database and relaxing it with the learned potential PET-OMat"}, "ground_state": {"method": "r²SCAN+rVV10", "program": "dft", "energy_above_hull_meV_per_atom": 52, "band_gap_eV": 2.78, "band_gap_with_spin_orbit_eV": 2.68, "magnetic_order": "none"}, "notes_on_the_results": {"notes": ["The remaining notes are on the crystal's structure and ground state.", "The crystal's relaxation moved far from the starting structure.", "The crystal lies 52 meV per atom above another structure of this formula, one from Alexandria in space group C2/m."]}, "run_times": {"this_property": ["HSE06 single point with band energies, 2 runs (12 atoms): 17 s (18 k-points, bands at 2 k-points) and 32 s (36 k-points, bands at 6 k-points) on 16 vCPUs (Intel Xeon).", "HSE06+SOC single point with band energies (12 atoms, 18 k-points, bands at 2 k-points): 2.9 min on 16 vCPUs (Intel Xeon).", "Together these used 60 vCPU-minutes."]}}